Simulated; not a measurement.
{"formula": "Hf3N", "space_group": "P6_322", "property": "relaxed structure and formation energy", "method": {"name": "r²SCAN", "program": "dft", "known_error": "On compounds other than oxides and halides in our tests, it missed measured formation enthalpies by 0.06 eV per atom and volumes by 1.6% on average. Its competing phases and elements may have used one too. Put on one zero, their energies agreed within 0.13 meV per atom in nine of ten, but about one magnetic run in fifty ended in another state."}, "notes": ["A learned potential took the relaxation's first steps, and DFT finished it. No distortion of lower symmetry was looked for, except any that an order of spins or orbitals brings, so the crystal may be unstable against one.", "The values with spin–orbit coupling rest on a further run, with no atom moved. All the others leave it out.", "The hull is built from a list of measured and predicted phases of these elements, in the same method. Most of those were relaxed by a learned potential and then loosely by DFT, which in a few left the potential's cell as it was.", "In our tests the cohesive energies of 22 transition metals missed by 0.4 eV per atom on average, and a compound carries its elements' errors in proportion.", "The states at the Fermi level are averaged over about 0.1 eV.", "The formation energy is relative to hcp Hf and N₂ molecules.", "Our list of phases has no other structure of this formula, so none was compared."], "values": {"formation_energy_eV_per_atom": -1.051, "energy_above_hull_meV_per_atom": 0, "cohesive_energy_eV_per_atom": 7.02, "band_gap_eV": 0.0, "states_at_fermi_level_per_eV_per_atom": 0.24, "unenhanced_sommerfeld_coefficient_mJ_per_K2_per_mol_of_atoms": 0.57, "density_g_per_cm3": 13.13, "volume_Å3_per_atom": 17.37, "magnetic_order": "none", "formation_energy_with_spin_orbit_eV_per_atom": -1.052, "band_gap_with_spin_orbit_eV": 0.0, "states_at_fermi_level_with_spin_orbit_per_eV_per_atom": 0.25, "dimensions_of_bonding": 3, "is_polar": false, "nearest_neighbours_Å": {"Hf–N": 2.23}, "neighbours": {"Hf": "2 N at 2.23 Å (135° apart) and 12 Hf at 3.11 to 3.34 Å", "N": "6 Hf at 2.23 Å [NHf₆ octahedron]"}, "lowest_mixture_of_other_formulas": [{"formula": "Hf2N", "space_group": "Pnnm", "share_of_atoms": 0.562, "formation_energy_eV_per_atom": -1.355, "structure_is_from": "OQMD"}, {"formula": "Hf6N", "space_group": "P-31c", "share_of_atoms": 0.438, "formation_energy_eV_per_atom": -0.611, "structure_is_from": "OQMD"}], "energy_above_that_mixture_meV_per_atom": -22}, "structure": {"cell": {"a": 5.562, "c": 5.187}, "sites": [["Hf", "6g", 0.3464, 0, 0], ["N", "2c", "1/3", "2/3", 0.25]], "relaxed_in": "r²SCAN", "before_relaxation": {"source": "a calculated one from the Alexandria database", "space_group": "P6_322", "cell": {"a": 5.577, "c": 5.206}, "sites": [["Hf", "6g", 0.3464, 0, 0], ["N", "2c", "1/3", "2/3", 0.25]]}}, "notes_on_the_results": {"notes": ["The relaxed crystal is itself among the listed phases, one from Alexandria.", "No lower state came from starting with parallel spins.", "Its electrons could fill whole bands, but these overlap the next by at least 0.90 eV."]}, "run_times": {"relaxation_and_ground_state": ["The learned potential PET-MAD, first guess at the structure, which DFT may not use (8 atoms): 13 s on 4 vCPUs (Intel Xeon).", "r²SCAN single point, 5 runs (8 atoms): from 10 s (7×7×7 k-mesh, light settings) to 26 s (810 k-points) on 4 vCPUs (AMD EPYC), summing to 84 s.", "r²SCAN relaxation (8 atoms, 392 k-points, 5 steps): 20 s on 4 vCPUs (AMD EPYC).", "r²SCAN single point with band energies (8 atoms, 392 k-points, bands at 147 k-points): 38 s on 4 vCPUs (AMD EPYC).", "r²SCAN single point with density of states (8 atoms, 162 k-points, 1,296-point k-mesh for the density of states): 21 s on 4 vCPUs (AMD EPYC).", "r²SCAN+SOC single point with density of states (8 atoms, 162 k-points, 1,296-point k-mesh for the density of states): 31 s on 16 vCPUs (AMD EPYC).", "Together these used 20 vCPU-minutes."]}}